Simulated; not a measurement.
{"property": "hyperfine couplings of a paramagnetic defect, as ESR and ENDOR would see them", "host": "wurtzite AlN", "formula": "AlN", "defect": "Li on a site of Al next to Mg on a site of Al", "symbol": "Li_Al–Mg_Al", "charge": 0, "spin_S": "3/2", "method": "Every coupling is calculated by DFT, and not measured, in the plane-wave PAW program VASP 6.6.1 (a patched build), with the tensors as in Szász, Hornos, Marsman and Gali (Phys. Rev. B 88, 075202). Each is under its method's name: the screened hybrid HSE06; DD-PBE0, an unscreened hybrid with a share of 1/ε∞ = 0.236 of exact exchange (with ε∞ from r²SCAN in our DFT code); the meta-GGA r²SCAN; or the GGA PBEsol. With less exact exchange a trapped carrier tends to spread further. The cell has 160 sites, on r²SCAN's lattice from our DFT code, with the Γ point alone, a cutoff of 435 eV and the PAW files Al_GW, Li_sv_GW, Mg_pv and N. The starting structure and the spin came from an earlier search over sites, shapes and spins, in r²SCAN and HSE06 in our DFT code. HSE06 relaxed it at that spin, aiming at forces under 0.05 eV/Å. Each method was then made self-consistent at that one structure and spin, from HSE06's orbitals. To show the one k-point's error, which is probably smaller in the hybrids, PBEsol was also run on a 2×2×2 Monkhorst–Pack mesh. The contact term includes VASP's perturbative term for the core's polarisation at N, which VASP finds with a GGA's potential in every method. It leaves out the frozen core's polarisation at Al and Mg. No zero-field splitting is given, since this method can't give one for spins on heavier atoms or on separate anions. The calculation is scalar-relativistic, with no spin–orbit coupling, and so has no g shift and no orbital term. It has no vibrations either. Nuclear spins, moments and abundances are from EasySpin's table, after Stone (IAEA INDC(NDS)-0658 and 0650).", "lab_check": "For nuclei other than transition-metal guests' own, the method passed its check against 73 measured couplings of 45 centres: HSE06's median error in a coupling's size was 7%, with 65 within 30%. DD-PBE0's was 7%, r²SCAN's 10% and PBEsol's 19%. HSE06's median error in 16 measured quadrupole couplings' sizes was 8%, and 58 of 71 centres had the point group of their source's model. Signs weren't checked, and many of the measured values were read from abstracts or from others' tables. Another 8 measured centres have no finished calculation.", "known_error": "In tests in HSE06 on a few centres, the largest coupling of the atom with the most spin changed by up to 7% in a cell twice as large (5 centres, in SiC, AlN, Si₃N₄ and HfO₂), by up to 3% with a higher cutoff and finer grids (9 centres), and by under 1% when relaxed further (10). In the first two of those tests, weaker couplings changed by up to 11% and 6%. All of those were at the Γ point. For five more centres in smaller cells of InGaZnO₄, In₂O₃ and ZnO, three of them at a mean-value point, the higher cutoff and finer grids changed none by over 4%. In narrower gaps the spin reaches further, and the errors are larger: for Se⁺ in Si, in PBEsol, 512 sites on a mesh changed the nearest Si's coupling by about 20%, and a weaker one by over a factor of two. Each PAW file was tested on a few small radicals or free ions, against all-electron X2C in PySCF in the same functional, with the coupling's operator by our own code. Each isotope below has VASP's error in a for the worst test with s-like spin, and for the worst with pure p or d spin, whose a comes from polarisation alone, where there was such a test. Those errors are percentages of the all-electron HSE06 value, and a positive one lies on the side away from zero. With p or d spin, much of r²SCAN's and PBEsol's difference from HSE06 in a is this error in the core's treatment, so b and the atoms' spins compare the functionals more fairly. The field gradients weren't tested in that way. Quadrupole couplings of B, Zn, Ga, Ge and In may be somewhat off. Searching 61 defects again, with three times the random moves, found a lower state at 7 of their 183 stable charges (4%).", "definitions": "Couplings are for H = S·A·I, with the state's whole spin S, and include the sign of the isotope's magnetic moment. The isotropic part a is the contact term. The axial part b is half of the dipolar principal value of largest size, so an axial tensor has a + 2b along its axis and a − b across it. At g = 2, 28.0 MHz splits a line by 1 mT. Vzz is the electric field gradient's principal value of largest size, and η is |Vxx − Vyy|/|Vzz|. In the methods other than HSE06, b and Vzz are from the principal values whose axes lie nearest to HSE06's. An atom's spin is the net spin, in electrons, of all the space that is nearer to it than to any other atom, so a vacancy's is shared among its neighbours. The parts by angular momentum are those within its PAW sphere, which misses much of a diffuse orbital and can take in some of a neighbour's. Places are in Å from the defect's middle. They and the axes are in the Cartesian frame of the primitive cell below. A small v is a vacancy.", "notes": ["Another state, with Sz = 1/2, was relaxed too, and in HSE06 lies 0.03 eV above this one. That one has opposed spins, and so is a mixture of spin states, whose own energies usually lie further apart.", "The quadrupole coupling of Al may be somewhat too small, through its PAW file.", "The quadrupole coupling of Li may be somewhat too large. "], "structure_in_HSE06": {"in_words": "One Mg lies on a 4-fold site of Al, with 4 N at 2.00 to 2.08 Å. One Li lies on a 4-fold site of Al, with 4 N at 1.97 to 2.12 Å. Those two atoms are 3.00 Å apart.", "atoms_as_element_x_y_z_spin": ["Mg -0.76 -0.44 -1.21 0.02", "Li 0.76 0.44 1.21 0.11", "N -0.92 -0.53 0.86 0.75", "N 0.90 0.52 -1.76 0.02", "N -2.44 0.51 -1.77 0.03", "N -0.78 -2.38 -1.77 0.03", "N 0.77 0.44 3.25 0.20", "N 2.53 -0.57 0.67 0.74", "N 0.77 2.49 0.67 0.74"]}, "spin_on_all_atoms_by_element": {"HSE06": {"Al": 0.0, "Li": 0.11, "Mg": 0.01, "N": 2.87}, "DD-PBE0": {"Al": 0.01, "Li": 0.11, "Mg": 0.01, "N": 2.87}, "r²SCAN": {"Al": 0.0, "Li": 0.1, "Mg": 0.01, "N": 2.89}, "PBEsol": {"Al": 0.05, "Li": 0.09, "Mg": 0.01, "N": 2.84}, "PBEsol on the mesh": {"Al": 0.06, "Li": 0.1, "Mg": 0.01, "N": 2.83}}, "isotopes": {"⁷Li": {"I": "3/2", "γ/2π_MHz/T": 16.548, "Q_barn": -0.04, "natural_abundance_percent": 92.41, "tests_on_radicals": {"with s-like spin": {"all_electron_a_in_HSE06_MHz": 385, "VASP's_error_percent": {"HSE06": -5, "r²SCAN": -7, "PBEsol": -4}}}}, "²⁵Mg": {"I": "5/2", "γ/2π_MHz/T": -2.608, "Q_barn": 0.199, "natural_abundance_percent": 10.0, "tests_on_radicals": {"with s-like spin": {"all_electron_a_in_HSE06_MHz": -177, "VASP's_error_percent": {"HSE06": 0, "r²SCAN": -6, "PBEsol": 0}}, "VASP's_error_in_b_in_HSE06_percent": 1}}, "¹⁴N": {"I": "1", "γ/2π_MHz/T": 3.078, "Q_barn": 0.02044, "natural_abundance_percent": 99.632, "tests_on_radicals": {"with s-like spin": {"all_electron_a_in_HSE06_MHz": 127, "VASP's_error_percent": {"HSE06": 2, "r²SCAN": 13, "PBEsol": 5}}, "with pure p spin": {"all_electron_a_in_HSE06_MHz": 26.2, "VASP's_error_percent": {"HSE06": 6, "r²SCAN": 67, "PBEsol": 22}}, "VASP's_error_in_b_in_HSE06_percent": 3}}, "²⁷Al": {"I": "5/2", "γ/2π_MHz/T": 11.103, "Q_barn": 0.1466, "natural_abundance_percent": 100.0, "tests_on_radicals": {"with s-like spin": {"all_electron_a_in_HSE06_MHz": 640, "VASP's_error_percent": {"HSE06": -1, "r²SCAN": -5, "PBEsol": 0}}, "with pure p spin": {"all_electron_a_in_HSE06_MHz": -118, "VASP's_error_percent": {"HSE06": 4, "r²SCAN": 11, "PBEsol": -4}}, "VASP's_error_in_b_in_HSE06_percent": 0}}}, "about_the_shells": "No symmetry was imposed on the runs. The approximate point group has those of the crystal's operations that keep the nearby atoms within 0.07 Å (0.2 Å in a flexible network, if its bonds match), and the main spins and their couplings within 15%, in HSE06 or on a mesh if one was run. Spins and tensors are averaged over it, since the supercell and its k-point often have less symmetry than the defect. Where they split like nuclei by more than that, the group found is too low. A shell is the nuclei of one element that lie about as far from the defect's middle and whose principal values match within about 5% of the largest, by symmetry or by chance. Its values are their mean, and its place, neighbours and axis are those of one of them. Only the defect's own atoms, those with the most spin and the most strongly coupled are given, and none that lies nearly as close to the defect's image in the next cell. The values are for one frozen structure, whose spin can be gathered on fewer atoms than ESR finds. A real centre that hops or tunnels between like distortions shows their average, and one on another of the host's sites may differ.", "approximate_point_group": "Cs", "shells": [{"nucleus": "⁷Li", "count": 1, "role": "the defect's own", "place_Å": "0.76 0.44 1.21", "from_the_nearest_atom_with_the_most_spin_Å": 1.97, "neighbours": "4 N at 1.97 to 2.12 Å", "spin_on_each_atom": {"HSE06": 0.113, "DD-PBE0": 0.112, "r²SCAN": 0.102, "PBEsol": 0.093, "PBEsol on the mesh": 0.096}, "spin_in_its_sphere_in_HSE06": {"p": 0.016}, "isotropic_a_MHz": {"HSE06": 1.21, "DD-PBE0": 1.12, "PBEsol": -4.63, "PBEsol on the mesh": -3.73}, "axial_b_MHz": {"HSE06": -1.51, "DD-PBE0": -1.49, "r²SCAN": -1.34, "PBEsol": -0.98, "PBEsol on the mesh": -0.96}, "principal_values_in_HSE06_MHz": [3.09, 2.35, -1.8], "axis_of_b_in_HSE06": "0.13 0.08 0.99", "quadrupole_coupling_eQVzz/h_MHz": {"HSE06": 0.17, "DD-PBE0": 0.17, "r²SCAN": 0.15, "PBEsol": 0.08, "PBEsol on the mesh": 0.09}}, {"nucleus": "²⁵Mg", "count": 1, "role": "the defect's own", "place_Å": "-0.76 -0.44 -1.21", "from_the_nearest_atom_with_the_most_spin_Å": 2.08, "neighbours": "4 N at 2.00 to 2.08 Å", "spin_on_each_atom": {"HSE06": 0.015, "DD-PBE0": 0.015, "r²SCAN": 0.013, "PBEsol": 0.013, "PBEsol on the mesh": 0.014}, "spin_in_its_sphere_in_HSE06": {"s": -0.001, "p": 0.004, "d": 0.004}, "isotropic_a_MHz": {"HSE06": 0.92, "DD-PBE0": 0.93, "r²SCAN": 1.16, "PBEsol": 1.22, "PBEsol on the mesh": 1.17}, "axial_b_MHz": {"HSE06": -0.47, "DD-PBE0": -0.47, "r²SCAN": -0.45, "PBEsol": -0.38, "PBEsol on the mesh": -0.4}, "principal_values_in_HSE06_MHz": [1.43, 1.37, -0.03], "axis_of_b_in_HSE06": "-0.07 -0.04 1.00", "quadrupole_coupling_eQVzz/h_MHz": {"HSE06": 11.6, "DD-PBE0": 11.5, "r²SCAN": 11.1, "PBEsol": 9.63, "PBEsol on the mesh": 9.76}, "η_in_HSE06": 0.14}, {"nucleus": "¹⁴N", "count": 2, "place_Å": "2.53 -0.57 0.67", "from_the_nearest_atom_with_the_most_spin_Å": 3.46, "neighbours": "3 Al at 1.89 to 1.92 Å and 1 Li at 2.12 Å", "spin_on_each_atom": {"HSE06": 0.738, "DD-PBE0": 0.735, "r²SCAN": 0.685, "PBEsol": 0.561, "PBEsol on the mesh": 0.569}, "spin_in_its_sphere_in_HSE06": {"s": 0.016, "p": 0.488}, "isotropic_a_MHz": {"HSE06": 6.29, "DD-PBE0": 6.1, "r²SCAN": 13.0, "PBEsol": 4.05, "PBEsol on the mesh": 4.11}, "core's_part_of_a_in_HSE06_MHz": -11.4, "axial_b_MHz": {"HSE06": 11.5, "DD-PBE0": 11.5, "r²SCAN": 10.9, "PBEsol": 8.44, "PBEsol on the mesh": 8.62}, "principal_values_in_HSE06_MHz": [29.4, -5.3, -5.2], "axis_of_b_in_HSE06": "0.81 -0.46 -0.37", "quadrupole_coupling_eQVzz/h_MHz": {"HSE06": 5.58, "DD-PBE0": 5.57, "r²SCAN": 5.11, "PBEsol": 3.9, "PBEsol on the mesh": 4.01}, "η_in_HSE06": 0.01}, {"nucleus": "¹⁴N", "count": 1, "role": "the one with the most spin in HSE06", "place_Å": "-0.92 -0.53 0.86", "neighbours": "2 Al at 1.86 Å, 1 Li at 1.97 Å and 1 Mg at 2.08 Å", "spin_on_each_atom": {"HSE06": 0.755, "DD-PBE0": 0.752, "r²SCAN": 0.72, "PBEsol": 0.64, "PBEsol on the mesh": 0.636}, "spin_in_its_sphere_in_HSE06": {"s": 0.016, "p": 0.502}, "isotropic_a_MHz": {"HSE06": 6.19, "DD-PBE0": 6.01, "r²SCAN": 13.1, "PBEsol": 4.49, "PBEsol on the mesh": 4.38}, "core's_part_of_a_in_HSE06_MHz": -11.7, "axial_b_MHz": {"HSE06": 11.4, "DD-PBE0": 11.3, "r²SCAN": 10.8, "PBEsol": 8.04, "PBEsol on the mesh": 8.5}, "principal_values_in_HSE06_MHz": [28.9, -5.4, -4.93], "axis_of_b_in_HSE06": "0.57 0.33 0.75", "quadrupole_coupling_eQVzz/h_MHz": {"HSE06": 5.74, "DD-PBE0": 5.73, "r²SCAN": 5.32, "PBEsol": 3.93, "PBEsol on the mesh": 4.2}, "η_in_HSE06": 0.16}, {"nucleus": "¹⁴N", "count": 1, "place_Å": "0.77 0.44 3.25", "from_the_nearest_atom_with_the_most_spin_Å": 3.08, "neighbours": "3 Al at 1.86 to 1.87 Å and 1 Li at 2.03 Å", "spin_on_each_atom": {"HSE06": 0.196, "DD-PBE0": 0.198, "r²SCAN": 0.234, "PBEsol": 0.268, "PBEsol on the mesh": 0.275}, "spin_in_its_sphere_in_HSE06": {"s": 0.009, "p": 0.141}, "isotropic_a_MHz": {"HSE06": 5.72, "DD-PBE0": 5.6, "r²SCAN": 7.42, "PBEsol": 4.32, "PBEsol on the mesh": 4.63}, "core's_part_of_a_in_HSE06_MHz": -3.3, "axial_b_MHz": {"HSE06": 2.48, "DD-PBE0": 2.5, "r²SCAN": 2.92, "PBEsol": 3.15, "PBEsol on the mesh": 3.3}, "principal_values_in_HSE06_MHz": [10.7, 3.43, 3.05], "axis_of_b_in_HSE06": "0.05 0.03 1.00", "quadrupole_coupling_eQVzz/h_MHz": {"HSE06": 0.8, "DD-PBE0": 0.81, "r²SCAN": 1.01, "PBEsol": 1.2, "PBEsol on the mesh": 1.27}, "η_in_HSE06": 0.04}, {"nucleus": "²⁷Al", "count": 2, "place_Å": "2.39 3.18 1.37", "from_the_nearest_atom_with_the_most_spin_Å": 5.0, "neighbours": "4 N at 1.87 to 1.89 Å", "spin_on_each_atom": {"HSE06": -0.002, "DD-PBE0": -0.002, "r²SCAN": -0.004, "PBEsol": 0.001, "PBEsol on the mesh": 0.001}, "spin_in_its_sphere_in_HSE06": {"s": -0.003, "p": -0.005, "d": 0.004}, "isotropic_a_MHz": {"HSE06": -9.25, "DD-PBE0": -9.2, "r²SCAN": -9.06, "PBEsol": -7.18, "PBEsol on the mesh": -6.71}, "axial_b_MHz": {"HSE06": 0.39, "DD-PBE0": 0.39, "r²SCAN": 0.32, "PBEsol": 0.35, "PBEsol on the mesh": 0.32}, "principal_values_in_HSE06_MHz": [-9.72, -9.56, -8.48], "axis_of_b_in_HSE06": "0.81 0.44 0.38", "quadrupole_coupling_eQVzz/h_MHz": {"HSE06": 3.66, "DD-PBE0": 3.65, "r²SCAN": 3.19, "PBEsol": 2.85, "PBEsol on the mesh": 2.8}, "η_in_HSE06": 0.51}, {"nucleus": "²⁷Al", "count": 2, "place_Å": "-0.79 -2.32 1.37", "from_the_nearest_atom_with_the_most_spin_Å": 1.86, "neighbours": "4 N at 1.86 to 1.89 Å", "spin_on_each_atom": {"HSE06": -0.001, "DD-PBE0": -0.001, "r²SCAN": -0.002, "PBEsol": 0.003, "PBEsol on the mesh": 0.003}, "spin_in_its_sphere_in_HSE06": {"s": -0.003, "p": -0.005, "d": 0.004}, "isotropic_a_MHz": {"HSE06": -9.26, "DD-PBE0": -9.2, "r²SCAN": -9.3, "PBEsol": -7.82, "PBEsol on the mesh": -6.96}, "axial_b_MHz": {"HSE06": 0.35, "DD-PBE0": 0.36, "r²SCAN": 0.34, "PBEsol": 0.55, "PBEsol on the mesh": 0.47}, "principal_values_in_HSE06_MHz": [-9.71, -9.52, -8.56], "axis_of_b_in_HSE06": "0.14 0.95 -0.28", "quadrupole_coupling_eQVzz/h_MHz": {"HSE06": 2.12, "DD-PBE0": 2.13, "r²SCAN": 2.05, "PBEsol": 2.02, "PBEsol on the mesh": 2.06}, "η_in_HSE06": 0.81}, {"nucleus": "²⁷Al", "count": 2, "place_Å": "2.32 -2.32 1.36", "from_the_nearest_atom_with_the_most_spin_Å": 3.74, "neighbours": "4 N at 1.87 to 1.89 Å", "spin_on_each_atom": {"HSE06": -0.003, "DD-PBE0": -0.002, "r²SCAN": -0.004, "PBEsol": 0.0, "PBEsol on the mesh": 0.0}, "spin_in_its_sphere_in_HSE06": {"s": -0.003, "p": -0.005, "d": 0.004}, "isotropic_a_MHz": {"HSE06": -8.88, "DD-PBE0": -8.81, "r²SCAN": -8.68, "PBEsol": -6.73, "PBEsol on the mesh": -6.64}, "axial_b_MHz": {"HSE06": 0.36, "DD-PBE0": 0.36, "r²SCAN": 0.29, "PBEsol": 0.31, "PBEsol on the mesh": 0.31}, "principal_values_in_HSE06_MHz": [-9.31, -9.17, -8.16], "axis_of_b_in_HSE06": "0.06 0.92 -0.38", "quadrupole_coupling_eQVzz/h_MHz": {"HSE06": 4.05, "DD-PBE0": 4.04, "r²SCAN": 3.56, "PBEsol": 3.16, "PBEsol on the mesh": 3.16}, "η_in_HSE06": 0.62}], "agreement_between_methods": {"about": "Each is against HSE06. The overlap is 1 − Σ|s − s′|/Σ(|s| + |s′|) over all atoms, and is 1 where their spins are the same. The counts and the mean are over the shells above that have a principal value of 5 MHz or more in HSE06, and the mean is of the changes' sizes, in the principal value whose axis lies nearest to that of HSE06's largest. DD-PBE0 has nearly HSE06's share of exact exchange in this host, so their agreement is little test.", "DD-PBE0": {"overlap_of_the_atoms'_spins": 1.0, "shells_with_the_same_sign_of_a": "6 of 6", "same_strongest_shell": true, "mean_change_in_the_largest_principal_value_percent": 1}, "r²SCAN": {"overlap_of_the_atoms'_spins": 0.95, "shells_with_the_same_sign_of_a": "6 of 6", "same_strongest_shell": true, "mean_change_in_the_largest_principal_value_percent": 11}, "PBEsol": {"overlap_of_the_atoms'_spins": 0.84, "shells_with_the_same_sign_of_a": "6 of 6", "same_strongest_shell": true, "mean_change_in_the_largest_principal_value_percent": 20}}, "host_crystal": {"space_group": "P6_3mc", "primitive_cell_Å": ["3.1071 0.0000 0.0000", "-1.5536 2.6908 0.0000", "0.0000 0.0000 4.9789"], "supercell_matrix": [[-4, 0, 0], [1, -2, 2], [2, 5, 0]], "nearest_image_Å": 12.4}, "run_times": ["a rough start in PBEsol or PBEsol+U, an HSE06 relaxation, and the couplings in HSE06 and then in the three other methods, and in PBEsol on a mesh, in VASP (160 atoms): 3,354 s on 16 vCPUs (AMD EPYC).", "a rough start in PBEsol or PBEsol+U and an HSE06 relaxation of the other state, in VASP (160 atoms): 1,328 s on 16 vCPUs (AMD EPYC)."]}